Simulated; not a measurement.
{"material": "amorphous SiO₂/largely crystalline HfO₂ with an oxide layer of 50% Al and 50% Eu", "family": "dipole layers between amorphous silica and largely crystalline hafnia", "design": {"dopant": "Eu", "codopant": "Al", "share": 50}, "added_cations_1e14_per_cm2": {"Al": 3.63, "Eu": 3.63}, "method": "Learned potentials made this structure. NEP89 quenched the two films, and PET-MAD relaxed them, and then, with every mass set to 25 u, melted the middle of the stack at 5000 K, held it at 3200 K for 4.5 ps, cooled it to 1400 K in 9 ps and then to 100 K, and relaxed it. r²SCAN in VASP at 420 eV (PAW, Γ point, dipole correction) then relaxed it for up to 12 steps, towards 0.12 eV/Å. Atoms tagged 0 stayed where the potentials put them, and those tagged 2 moved as one body. A threshold shift is the vacuum step of a blank, which is the same stack with a layer of HfO₂, less this stack's. The learned potential is poor for open 4f shells, so it melted Y in place of Eu, and only the DFT relaxation tells the two apart. There Eu is trivalent, with its 4f electrons held in the core, so their levels are left out of the gap. Our DFT code has no PAW file of Eu, Gd or Yb with 4f in the core, so VASP calculated these cells. The undoped ones are our DFT code's.", "check_against_measurements": "This method missed its check: for six elements, differences between mean shifts were 0.32 V off, where 0.25 was allowed and predicting no change gives 0.44. That supports a large change's direction, and not its size. The other quantities are unchecked. Measured with Al alone, in other stacks: +40 mV for each 10¹⁴/cm² (Suarez-Segovia et al., IEEE Electron Device Letters), and +0.12 V for 0.56 nm of its oxide (Zheng et al., IEEE Transactions on Electron Devices, 2022). No measured shift was compared for Eu.", "limits": "There is no silicon channel, gate metal or fixed charge, and the layer was put at the interface by hand. The potentials have no explicit long-range electrostatics. PET-MAD's energies favour large dipoles more than r²SCAN's do, so it probably exaggerates differences between layers. The slab's free faces can set its gap. The melt's height is fixed by an assumed volume for each oxide, which the added thickness mostly repeats.", "note": "This is one small glass. Its step scatters from glass to glass by 0.6 to 1.2 V, depending on the layer, so only the mean of many is a prediction. A state's shares are of its weight inside VASP's PAW spheres, and another division would give other shares.", "zero_of_the_shifts": "The blank only adds HfO₂ to HfO₂, which should shift nothing, yet its vacuum step lies 0.26 ± 0.05 V from that of the stack with no layer, for an unknown cause. So the zero of these shifts is unsure by about that much, and those from the blank were mostly more negative than the measured ones. This layer's mean shift is negative from the blank and positive from the stack with no layer, so the calculation doesn't show which way it moves a threshold.", "threshold_shift_of_all_cells_V": {"mean": -0.202, "standard_error": 0.072, "cells": 128, "mean_from_the_stack_with_no_layer": 0.062}, "r2SCAN": {"vacuum_step_hafnia_less_silica_eV": -2.186, "slab_gap_eV": 3.895, "highest_filled_state_shares": {"Si": 0.0, "O": 0.89, "Hf": 0.0, "Eu": 0.11, "Al": 0.0}, "lowest_empty_state_shares": {"Si": 0.0, "O": 0.15, "Hf": 0.85, "Eu": 0.0, "Al": 0.0}, "threshold_shift_V": 0.585, "largest_force_left_eV_per_angstrom": 0.077, "dopants": {"Al": {"effective_coordination_number": 4.35, "oxygen_bond_angstrom": 1.799, "share_of_its_oxygens_on_Si": 0.5, "share_of_its_oxygens_on_Hf": 0.5}, "Eu": {"effective_coordination_number": 4.45, "oxygen_bond_angstrom": 2.242, "share_of_its_oxygens_on_Si": 0.79, "share_of_its_oxygens_on_Hf": 0.21}}, "Si_O_Si_bridges": 40, "oxygens_on_one_Si": 16, "O_O_bonds": 0}, "structure_from_the_learned_potentials": {"cell_angstrom": [10.5, 10.5, 29.0], "elements": "Si Si Si Si O Si O O O O O O O O Si O Si O O O O Si Si O Si O Si Si O Si O Si O O Si O O Si Si O Si O O O Si O Si O O O O O O O O Si O O O Si O O O O O O Si O O O Si O O O O Hf Hf Hf O O Hf O Hf O Hf O O Hf O O Hf Hf O O Hf Hf O O Hf Hf O O O O Hf O O Hf O Hf O O Hf O O O O O O O Hf O O O O Hf Hf O O O O O Hf Hf O O O O O O O O Hf Hf O Eu Al O O O Eu O O O Eu O Eu O O Al O Al Al O", "tags": "10110101010010101001100110010000001010010001110011011111001011010101111012222222211112211112212111111122111221212121221211121121221112221212222211111111111111111111", "positions_angstrom": [[4.673, 10.121, 12.201], [0.029, 0.477, 6.354], [5.443, 2.491, 12.181], [1.265, 1.025, 9.96], [0.359, 4.674, 5.714], [8.566, 8.442, 10.898], [9.82, 3.483, 7.736], [8.627, 9.999, 10.113], [0.684, 6.24, 7.924], [2.944, 4.808, 14.206], [0.181, 1.954, 5.702], [3.672, 9.9, 8.006], [2.46, 6.44, 12.104], [10.15, 7.222, 5.725], [4.452, 4.1, 9.614], [7.643, 7.976, 5.803], [10.209, 6.364, 9.26], [6.54, 6.491, 7.601], [8.519, 3.264, 5.434], [4.145, 9.598, 10.761], [0.151, 4.251, 16.142], [5.299, 6.483, 8.613], [2.772, 0.63, 7.404], [7.062, 2.857, 12.536], [2.984, 6.32, 13.621], [7.267, 3.893, 7.656], [9.726, 9.904, 8.874], [1.928, 0.532, 12.829], [4.418, 3.445, 8.105], [9.18, 8.419, 6.23], [9.658, 9.838, 5.554], [4.358, 3.107, 6.534], [4.987, 6.878, 5.522], [2.139, 1.494, 8.632], [7.559, 4.232, 13.33], [1.559, 10.446, 6.562], [3.438, 10.45, 13.187], [0.732, 6.16, 6.294], [6.57, 6.749, 6.013], [5.148, 8.015, 9.066], [3.713, 6.039, 6.185], [9.44, 8.628, 7.849], [3.912, 6.239, 7.789], [4.939, 3.071, 10.755], [3.807, 8.837, 9.362], [5.603, 9.166, 13.142], [8.556, 4.02, 8.611], [9.779, 0.637, 7.798], [5.654, 0.902, 11.898], [9.744, 6.357, 14.656], [2.232, 6.563, 5.792], [10.467, 1.85, 10.398], [5.524, 5.337, 9.706], [7.123, 7.838, 10.722], [8.152, 3.166, 9.888], [9.429, 4.954, 15.317], [7.074, 5.351, 5.363], [8.817, 5.601, 8.934], [8.796, 8.503, 12.51], [9.993, 3.36, 6.125], [8.022, 5.132, 16.248], [4.608, 2.922, 13.444], [3.708, 4.437, 5.837], [0.709, 10.002, 9.557], [3.584, 1.677, 6.446], [4.478, 6.947, 13.666], [7.146, 3.866, 6.031], [3.079, 4.849, 10.052], [2.696, 7.642, 9.761], [0.747, 5.774, 10.348], [2.295, 6.208, 10.507], [5.812, 2.971, 5.801], [0.701, 0.248, 19.903], [0.73, 6.684, 23.584], [7.734, 6.684, 23.577], [4.233, 0.065, 22.107], [5.982, 2.729, 23.207], [7.733, 0.067, 22.108], [5.983, 4.2, 21.815], [9.485, 6.728, 21.622], [9.482, 2.729, 23.214], [2.462, 10.476, 17.996], [4.255, 9.424, 18.146], [7.724, 5.601, 19.978], [0.562, 9.492, 18.023], [5.984, 6.728, 21.622], [9.483, 4.2, 21.823], [4.44, 4.377, 17.822], [0.87, 9.092, 16.051], [3.998, 2.758, 19.153], [7.691, 9.569, 18.432], [7.733, 5.315, 22.104], [7.729, 3.877, 23.635], [0.808, 5.577, 19.998], [0.733, 5.317, 22.11], [7.862, 4.584, 18.235], [4.008, 3.176, 16.189], [9.267, 8.341, 17.929], [0.642, 4.181, 18.339], [2.363, 1.572, 19.32], [0.773, 2.827, 19.898], [9.188, 3.107, 18.423], [2.479, 1.48, 21.625], [2.482, 9.453, 21.823], [9.638, 1.554, 19.561], [0.822, 8.072, 19.482], [2.682, 7.853, 17.675], [0.731, 0.067, 22.11], [5.984, 1.477, 21.624], [5.973, 7.02, 19.532], [2.479, 6.731, 21.626], [1.609, 2.496, 17.595], [4.233, 5.316, 22.106], [4.348, 5.569, 19.833], [4.234, 6.682, 23.58], [5.925, 0.322, 17.987], [9.482, 9.451, 21.818], [4.234, 3.874, 23.633], [4.181, 0.301, 19.918], [5.984, 9.449, 21.818], [5.726, 1.636, 19.463], [7.707, 0.6, 19.92], [9.644, 5.65, 18.163], [0.732, 1.434, 23.585], [6.33, 4.75, 14.321], [9.553, 7.059, 19.543], [2.482, 2.729, 23.21], [6.086, 8.378, 17.969], [7.731, 9.126, 23.635], [0.73, 9.127, 23.636], [9.444, 0.295, 17.974], [2.495, 5.121, 18.056], [2.539, 6.738, 19.419], [2.481, 7.979, 23.211], [4.233, 9.124, 23.634], [0.733, 3.877, 23.637], [2.074, 7.325, 14.546], [7.733, 1.434, 23.584], [4.196, 8.103, 19.684], [4.232, 1.432, 23.579], [2.483, 4.202, 21.821], [9.482, 1.48, 21.628], [5.983, 7.978, 23.207], [9.482, 7.978, 23.208], [9.774, 7.723, 10.086], [6.791, 7.152, 12.694], [6.43, 5.988, 15.895], [1.553, 1.703, 13.859], [4.747, 5.474, 16.04], [8.875, 3.837, 14.212], [8.564, 1.65, 11.121], [6.324, 3.258, 18.401], [6.606, 7.54, 15.094], [2.208, 1.017, 11.272], [1.923, 3.016, 15.426], [7.726, 8.216, 19.924], [10.482, 8.295, 14.042], [4.071, 9.01, 15.899], [0.846, 9.852, 12.9], [5.095, 8.343, 14.647], [7.848, 5.377, 12.291], [2.445, 8.282, 15.982], [4.59, 4.158, 14.751], [6.19, 5.804, 17.869]]}, "structure_after_r2SCAN": {"cell_angstrom": [10.5, 10.5, 29.0], "elements": "Si Si Si Si O Si O O O O O O O O Si O Si O O O O Si Si O Si O Si Si O Si O Si O O Si O O Si Si O Si O O O Si O Si O O O O O O O O Si O O O Si O O O O O O Si O O O Si O O O O Hf Hf Hf O O Hf O Hf O Hf O O Hf O O Hf Hf O O Hf Hf O O Hf Hf O O O O Hf O O Hf O Hf O O Hf O O O O O O O Hf O O O O Hf Hf O O O O O Hf Hf O O O O O O O O Hf Hf O Eu Al O O O Eu O O O Eu O Eu O O Al O Al Al O", "tags": "10110101010010101001100110010000001010010001110011011111001011010101111012222222211112211112212111111122111221212121221211121121221112221212222211111111111111111111", "positions_angstrom": [[4.627, 10.068, 12.157], [0.029, 0.477, 6.354], [5.36, 2.445, 12.136], [1.282, 1.026, 9.95], [0.359, 4.674, 5.714], [8.55, 8.423, 10.823], [9.82, 3.483, 7.736], [8.615, 9.99, 10.094], [0.684, 6.24, 7.924], [2.976, 4.802, 14.105], [0.181, 1.954, 5.702], [3.672, 9.9, 8.006], [2.487, 6.442, 12.029], [10.15, 7.222, 5.725], [4.413, 4.107, 9.593], [7.643, 7.976, 5.803], [10.207, 6.36, 9.25], [6.54, 6.491, 7.601], [8.519, 3.264, 5.434], [4.079, 9.528, 10.745], [0.152, 4.147, 16.0], [5.299, 6.483, 8.613], [2.772, 0.63, 7.404], [6.971, 2.799, 12.48], [2.986, 6.322, 13.543], [7.267, 3.893, 7.656], [9.726, 9.904, 8.874], [1.892, 0.387, 12.732], [4.418, 3.445, 8.105], [9.18, 8.419, 6.23], [9.658, 9.838, 5.554], [4.358, 3.107, 6.534], [4.987, 6.878, 5.522], [2.139, 1.494, 8.632], [7.551, 4.164, 13.197], [1.559, 10.446, 6.562], [3.389, 10.332, 13.169], [0.732, 6.16, 6.294], [6.57, 6.749, 6.013], [5.116, 8.01, 9.058], [3.713, 6.039, 6.185], [9.44, 8.628, 7.849], [3.912, 6.239, 7.789], [4.859, 3.086, 10.75], [3.761, 8.815, 9.324], [5.63, 9.156, 13.055], [8.556, 4.02, 8.611], [9.779, 0.637, 7.798], [5.544, 0.873, 11.824], [9.771, 6.208, 14.47], [2.232, 6.563, 5.792], [10.526, 1.893, 10.41], [5.491, 5.346, 9.73], [7.149, 7.768, 10.535], [8.161, 3.141, 9.878], [9.439, 4.826, 15.151], [7.074, 5.351, 5.363], [8.817, 5.601, 8.934], [8.68, 8.479, 12.44], [9.993, 3.36, 6.125], [8.037, 5.035, 16.075], [4.542, 2.84, 13.429], [3.708, 4.437, 5.837], [0.707, 10.014, 9.554], [3.584, 1.677, 6.446], [4.482, 6.948, 13.595], [7.146, 3.866, 6.031], [3.03, 4.845, 9.985], [2.631, 7.63, 9.686], [0.708, 5.745, 10.355], [2.256, 6.202, 10.447], [5.812, 2.971, 5.801], [0.752, 0.239, 19.714], [0.784, 6.688, 23.368], [7.788, 6.687, 23.361], [4.287, 0.068, 21.89], [6.037, 2.733, 22.991], [7.787, 0.07, 21.892], [6.037, 4.204, 21.598], [9.539, 6.732, 21.405], [9.536, 2.732, 22.997], [2.518, 10.455, 17.838], [4.311, 9.418, 17.971], [7.783, 5.604, 19.791], [0.619, 9.487, 17.874], [6.038, 6.731, 21.405], [9.538, 4.204, 21.607], [4.494, 4.356, 17.694], [0.916, 9.136, 15.914], [4.047, 2.728, 18.98], [7.747, 9.557, 18.249], [7.788, 5.318, 21.888], [7.783, 3.88, 23.418], [0.838, 5.572, 19.8], [0.787, 5.32, 21.893], [7.91, 4.571, 18.065], [4.076, 3.144, 16.104], [9.325, 8.337, 17.753], [0.681, 4.159, 18.164], [2.414, 1.559, 19.14], [0.822, 2.815, 19.719], [9.222, 3.106, 18.28], [2.534, 1.484, 21.408], [2.536, 9.456, 21.607], [9.692, 1.544, 19.359], [0.87, 8.05, 19.3], [2.707, 7.844, 17.509], [0.785, 0.07, 21.894], [6.039, 1.481, 21.408], [6.026, 7.022, 19.338], [2.533, 6.735, 21.41], [1.638, 2.457, 17.451], [4.287, 5.319, 21.889], [4.407, 5.564, 19.644], [4.289, 6.685, 23.363], [5.975, 0.32, 17.799], [9.536, 9.455, 21.602], [4.288, 3.878, 23.416], [4.246, 0.289, 19.733], [6.038, 9.453, 21.601], [5.777, 1.62, 19.265], [7.763, 0.583, 19.723], [9.681, 5.637, 17.963], [0.786, 1.438, 23.368], [6.323, 4.747, 14.157], [9.603, 7.041, 19.337], [2.537, 2.732, 22.994], [6.137, 8.383, 17.803], [7.785, 9.129, 23.418], [0.784, 9.13, 23.419], [9.503, 0.284, 17.794], [2.535, 5.092, 17.905], [2.578, 6.726, 19.218], [2.536, 7.983, 22.995], [4.288, 9.127, 23.417], [0.787, 3.881, 23.421], [2.068, 7.301, 14.472], [7.787, 1.438, 23.367], [4.242, 8.079, 19.481], [4.286, 1.436, 23.362], [2.537, 4.205, 21.604], [9.536, 1.484, 21.411], [6.037, 7.981, 22.991], [9.536, 7.982, 22.991], [9.812, 7.743, 10.064], [6.686, 7.016, 12.486], [6.474, 5.952, 15.758], [1.411, 1.514, 13.767], [4.791, 5.444, 15.928], [8.849, 3.699, 14.075], [8.605, 1.615, 11.167], [6.368, 3.271, 18.278], [6.659, 7.502, 14.973], [2.254, 0.976, 11.237], [1.966, 2.925, 15.242], [7.781, 8.212, 19.726], [10.4, 8.247, 13.965], [4.124, 9.008, 15.781], [0.83, 9.693, 12.665], [5.164, 8.328, 14.552], [7.899, 5.27, 12.14], [2.48, 8.317, 15.833], [4.607, 4.137, 14.658], [6.274, 5.815, 17.698]]}, "run_times": ["melt and quench of 2 cells with the learned potential PET-MAD, 64 runs (164 atoms): 2,429 to 6,359 s each on 4 vCPUs (AMD EPYC, Intel Xeon).", "r²SCAN relaxation in VASP, 128 runs (164 atoms): 1,006 to 4,947 s each on 16 vCPUs (AMD EPYC, Intel Xeon).", "HSE06 single point in VASP, 4 runs (164 atoms): 1,212 to 1,855 s each on 16 vCPUs (AMD EPYC)."]}